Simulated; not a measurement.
{"formula": "Cu2MnSiSe4", "space_group": "Pmn2_1", "property": "vacancy", "of": {"defect": "Si vacancy", "ends_as": "Mn on Si's site beside a vacancy of Mn", "charge": 0}, "method": {"name": "r²SCAN supercell, relaxed in a fixed cell", "program": "dft", "known_error": "In 25 pure metals the vacancy's energy was 0.3 eV from the measured one on average and up to 1.1 eV off, and five vacancies other than O's in compounds with a gap were 0.2 to 1.1 eV too low; no alloy or metallic compound was checked, and of magnetic compounds only two oxides, whose O vacancies were 0.3 and 0.9 eV too high."}, "notes": ["It is in an antiferromagnetic supercell of 64 atoms that repeats every 12.3 Å.", "In the compound the chemical potential of Si is at most its element's, and wherever it is lower, the vacancy costs less by as much.", "This functional tends to spread holes that may really be localised, with a distortion and a deep level, and no starting structure was made to localise a single one.", "Only the neutral defect was calculated, though in a crystal with a gap a charged one may cost less.", "The remaining notes are on the crystal's structure and ground state.", "r²SCAN can choose the wrong magnetic order, or give one to a crystal that really has none."], "caution": "Some of these results are doubtful; see the notes after them.", "structure": {"cell": {"a": 7.906, "b": 6.755, "c": 6.498}, "sites": [["Cu", "4b", 0.2521, 0.1765, 0], ["Mn", "2a", 0, 0.6544, 0.0099], ["Si", "2a", 0, 0.3257, 0.5094], ["Se", "2a", 0, 0.3085, 0.1552], ["Se", "2a", 0, 0.6488, 0.6181], ["Se", "4b", 0.2343, 0.161, 0.6314]], "relaxed_in": "r²SCAN", "starting_structure": "a calculated one from the Materials Project"}, "values": {"formation_energy_with_its_atom_put_in_its_element_eV": 2.02, "the_same_with_no_atom_moved_eV": 3.38, "element_as": "Si (space group Fd-3m)", "change_of_net_moment_muB": null}, "ground_state": {"method": "r²SCAN", "program": "dft", "energy_above_hull_meV_per_atom": 3, "magnetic_order": "antiferromagnetic"}, "notes_on_the_results": {"notes": ["Relaxing moves the nearest atoms: 4 Se by 0.11 Å outwards on average. One Mn atom moves into the empty site and leaves its own, so the defect is an antisite beside a vacancy of Mn. The distances that shorten by 0.4 Å or more, to under 3.6 Å, are 2 Mn–Se from 5.55 to 2.43 Å and 1 Mn–Se from 3.95 to 2.43 Å.", "It has a net moment of 6.23 μB. This cell's electrons don't divide between the spins in whole numbers, as a lone defect's would, so its moment is unsure. The crystal's gap in r²SCAN is 1.29 eV, and the vacancy leaves 4.0 holes in the valence band or near it. Electrons or holes crowd the band of so small a cell, and an estimate of that, 0.11 eV, has been taken off the energy. Even so, the vacancy's energy can lie 0.5 eV from a lone one's.", "A learned potential (PET-OMat) gave DFT its first guess, and found no other low minimum by pushing the atoms around this vacancy. Nine further starting structures for DFT had a new bond or two between the vacancy's anions, or one anion moved into the empty site. Those gave no clearly lower form. The potential also relaxed nearby atoms of other elements into the empty site. Only its lowest result was a further starting structure for DFT, with one Mn moved in from 3.9 Å away. That led to the lowest form. No run began with a new bond between the anions around the site that the Mn left, which might lower the form with the moved Mn. A form with the site still empty could persist behind a barrier, which wasn't calculated. Such a search can miss a still lower form. Also relaxed: the same site from its first guess, 0.94 eV higher (its largest move is Mn's 0.19 Å); the same site from a starting structure with bonded anions, 1.41 eV higher (its largest move is Se's 0.65 Å and its shortest new contact is Se–Se at 2.52 Å); the same site from a starting structure with bonded anions, 1.43 eV higher (its largest move is Se's 0.71 Å and its shortest new contact is Se–Se at 2.50 Å). Part of that comparison is only on the relaxation's coarser k-points.", "The remaining notes are on the crystal's structure and ground state.", "Without a U, the gap in r²SCAN of a compound with moments on an open d shell can be several times too narrow."]}, "run_times": {"this_property": ["The learned potential PET-OMat, relaxations of a supercell with a vacancy (63 atoms, 1 defect position): 26 s on 16 vCPUs (AMD EPYC).", "r²SCAN relaxation in a fixed cell, 10 runs (63 atoms, 4 k-points, spin-polarised): from 72 s (5 steps) to 3.5 min (15 steps) on 16 vCPUs (AMD EPYC), summing to 22 min.", "r²SCAN single point, 13 runs (spin-polarised): from 35 s (63 atoms, 4 k-points) to 1.8 min (63 atoms, 16 k-points) on 16 vCPUs, summing to 11 min.", "r²SCAN single point (32 atoms, 8 k-points, spin-polarised): 42 s on 4 vCPUs (AMD EPYC).", "r²SCAN relaxation in a fixed cell, 3 runs (4 k-points, spin-polarised): from 64 s (64 atoms, 5 steps) to 1.9 min (63 atoms, 5 steps) on 16 vCPUs (Intel Xeon), summing to 4.4 min.", "r²SCAN single point, 4 runs (63 atoms, spin-polarised): from 3.1 min (4 k-points) to 15 min (16 k-points) on 4 vCPUs (Intel Xeon), summing to 29 min.", "Together these used 12 vCPU-hours.", "Its runs, timed or not, include those on the perfect crystal, but not any shared ones behind its element's energy.", "Besides those, the learned potential PET-OMat, relaxations with an atom of another element moved into the empty site: 6 min on 16 vCPUs (AMD EPYC), for 64 vacancies at once."]}}